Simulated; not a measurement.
{"formula": "Mn3Ru", "space_group": "Cmcm", "property": "plasma frequency and Fermi velocity", "method": {"name": "r²SCAN", "program": "The DFT code and BoltzTraP2 26.3.1", "known_error": "In our tests on 28 metals, its plasma frequencies missed the measured ones by 13% in the median and were mostly too high, most of all in the magnets Fe and FeSn, at 1.7 and 2.6 times the measured."}, "notes": ["BoltzTraP2 interpolated the bands from 777 irreducible k-points. The sums over the Fermi surface are at 300 K, without spin–orbit coupling. The plasma frequency is Drude's, unscreened. All electrons are taken to have one mean free path λ, which isn't calculated. Correlations that make electrons heavier are left out.", "These are the figures of the magnetic order that is given, and can change much with that order.", "The remaining notes are on the crystal's structure and ground state.", "r²SCAN can give a metal moments that are too large, or that the real one lacks, and can choose the wrong order.", "r²SCAN's large moments on Mn made several metals' volumes over 5% too large in our tests."], "caution": "The crystal's structure or ground state is in some doubt; see the notes after the results.", "values": {"plasma_frequency_eV": 3.55, "rms_fermi_velocity_1e5_m_per_s": 3.33, "resistivity_times_mean_free_path_1e-16_ohm_m2": 14.0, "lowest_plasma_frequency_eV": 3.34, "highest_plasma_frequency_eV": 3.88, "resistivity_times_mean_free_path_along_best_axis_1e-16_ohm_m2": 11.7, "resistivity_times_mean_free_path_along_worst_axis_1e-16_ohm_m2": 15.6, "spin_polarisation_of_current_percent": -5}, "structure": {"cell": {"a": 5.679, "b": 8.98, "c": 4.354}, "sites": [["Mn", "4c", 0, 0.1618, 0.25], ["Mn", "8g", 0.2438, 0.8989, 0.25], ["Ru", "4c", 0, 0.6404, 0.25]], "relaxed_in": "r²SCAN", "starting_structure": "a calculated one, made by putting other elements into a structure from the Materials Project or the Crystallography Open Database and relaxing it with the learned potential PET-OMat"}, "ground_state": {"method": "r²SCAN", "program": "dft", "energy_above_hull_meV_per_atom": 19, "magnetic_order": "ferrimagnetic"}, "notes_on_the_results": {"notes": ["The plasma frequency is 3.88 eV along c, 3.41 along b and 3.34 along a, with a root mean square of 3.55.", "The resistivity times λ is 11.7 × 10⁻¹⁶ Ω m² along c, 15.4 along b and 15.6 along a, with a harmonic mean of 14.0.", "The mean plasma frequency is 2.45 eV for the majority spin and 2.58 eV for the minority spin, which add in squares. In these sums the two spins have 0.35 and 0.25 states per eV and atom, with root-mean-square velocities of 2.99 and 3.76 × 10⁵ m/s. With one relaxation time, the current's spin polarisation is 5%, in favour of the minority spin.", "The remaining notes are on the crystal's structure and ground state.", "The crystal's relaxation began in space group P6_3/mmc with 8 atoms in the primitive cell, and didn't keep that symmetry.", "The crystal lies 19 meV per atom above another structure of this formula, one from our own calculations in space group P4/mmm.", "A non-collinear magnetic order, of which none was calculated, is likely to be lower."]}, "run_times": {"this_property": ["r²SCAN single point with band energies, 6 runs (8 atoms, 768 k-points, spin-polarised): from 16 s (bands at 120 k-points) to 29 s (bands at 320 k-points) on 16 vCPUs, summing to 2.3 min.", "BoltzTraP2, band interpolation and Boltzmann transport, 3 runs (8 atoms): from 5 s (13 bands, 120 irreducible k-points) to 8 s (15 bands, 777 irreducible k-points) on 4 vCPUs (Intel Xeon), summing to 19 s.", "Together these used 39 vCPU-minutes."]}}